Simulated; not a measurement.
{"material": "amorphous Si₁₁Se₈₉", "family": "infrared chalcogenide glasses", "design": {"base": "Se", "second": "Si", "second_percent": 11, "third": null, "third_percent": 0, "fourth": null, "fourth_percent": 0}, "nominal_atomic_percent": {"Se": 89.0, "Si": 11.0}, "method": "One cell of this glass, which learned potentials quenched from the melt and DFT then relaxed. One cell's values scatter about the glass's. The melts were cooled under a load, which was chosen to bring six trial glasses near their measured densities. So fast a quench leaves more disorder than a real glass has, and the composition may really crystallise or unmix. VASP then calculated the cells in r²SCAN+rVV10 at one k-point, without spin. A cell counts as relaxed if no force is over 0.15 eV/Å. A learned potential proposes how the ions follow a strain or a field, and directions in which it slides are pinned. That can leave one cell's modulus a fifth too high. The moduli are Voigt's averages, an upper bound. Neighbours are counted within 0.4 Å of the sum of their covalent radii but not across four-membered rings, and their means are over the atoms. The mean bond length averages each kind of bond's median. The formation energy is from the elements' crystals and molecules, whose runs had their own cutoff and k-meshes, with no correction. The electrons' responses are plain r²SCAN's. The spectrum is of independent electrons on a finer mesh, with the empty bands raised by HSE06's shift. Tauc's line is fitted where α is 100,000 to 400,000 per cm. The index is at 1550 nm, from that spectrum alone. The index leaves out the defects' absorption, below the Tauc gap or under 0.25 eV in r²SCAN. A nearly gapless cell's index can be a fifth from the others'.", "check_against_measurements": {"summary": "Against measurements on chalcogenide films and glasses, this method's mean error, and its root-mean-square error in a change, were: density 3% low and 4% (32 cases, and 1 with no value); Young's modulus 14% low and 20% (32 cases); index 7% high and 11% (18 cases); dielectric constant κ 4% high and 24% (8 cases, and 2 with no value); Tauc gap 22% low and 29% (27 cases). Over amorphous materials of all sorts, they were 1% high and 2% for 50 bond lengths, and 1% high and 13% for 53 coordination numbers. Between like materials the Tauc gap did no better than predicting no change. There were too few cases to judge dielectric constant κ. No formation energy or thermal conductivity was compared.", "properties": {"density": {"bar": "met", "least_change_taken_as_resolved": "10%"}, "Young's modulus": {"bar": "missed, with an error in a change of 20%, against a bar of 13% and 44% for predicting no change", "least_change_taken_as_resolved": "22%"}, "refractive index": {"bar": "missed, with an error in a change of 11%, against a bar of 3.5% and 22% for predicting no change", "least_change_taken_as_resolved": "13%"}, "mean bond length": {"bar": "missed, with an error in a change of 2.7% among films, against a bar of 2% and 22% for predicting no change", "least_change_taken_as_resolved": "4%"}, "mean coordination number": {"bar": "missed, with an error in a change of 13% (15% among films), against a bar of 10% and 69% for predicting no change", "least_change_taken_as_resolved": "17%"}}, "failed": {"Tauc gap, between like materials": "an error in a change of 29%, against a bar of 9% and 24% for predicting no change"}}, "atoms_in_the_cell": {"Se": 89, "Si": 11}, "density_g_per_cm3": 3.93, "youngs_modulus_gpa": 10.019, "mean_coordination": 2.22, "mean_bond_length_angstrom": 2.334, "formation_energy_ev_per_atom": -0.076, "static_dielectric_constant": 7.245, "refractive_index": 2.451, "tauc_gap_ev": 1.576, "bulk_modulus_gpa": 9.501, "shear_modulus_gpa": 3.783, "electronic_dielectric_constant": 6.048, "hse06_gap_between_levels_at_gamma_ev": 1.968, "failures": [], "structure_from_the_learned_potential": {"cubic_cell_side_angstrom": 14.533, "positions_angstrom": {"Se": [[0.111, 6.45, 11.132], [7.093, 5.965, 10.28], [10.321, 8.394, 5.444], [0.941, 5.944, 13.294], [9.031, 6.025, 3.955], [3.967, 11.024, 4.012], [9.252, 0.16, 2.318], [9.59, 1.705, 5.699], [10.547, 10.473, 2.146], [8.45, 7.801, 13.294], [0.942, 9.402, 6.248], [5.941, 9.605, 0.719], [11.811, 4.59, 9.994], [11.518, 4.784, 6.575], [12.367, 7.963, 8.273], [3.26, 0.995, 14.42], [8.314, 10.516, 9.216], [4.783, 3.805, 8.676], [13.692, 3.346, 3.293], [6.153, 2.849, 1.457], [3.858, 12.485, 11.75], [3.72, 13.758, 8.631], [11.17, 8.223, 1.576], [4.402, 0.731, 3.348], [10.234, 11.28, 14.485], [6.603, 5.963, 1.025], [6.51, 12.059, 9.141], [0.492, 3.106, 6.333], [9.497, 2.548, 14.498], [3.924, 9.878, 8.112], [2.493, 13.889, 3.3], [8.836, 7.426, 11.016], [11.371, 9.531, 11.442], [11.995, 1.276, 8.18], [13.076, 8.789, 0.301], [13.68, 11.778, 12.824], [5.765, 12.103, 5.047], [2.786, 1.579, 10.96], [7.541, 13.163, 1.86], [9.72, 3.408, 9.808], [8.446, 4.935, 8.667], [0.205, 8.581, 4.161], [13.952, 5.355, 2.006], [3.501, 6.671, 9.298], [4.297, 8.696, 4.445], [3.881, 4.825, 3.771], [13.87, 11.113, 9.079], [4.432, 0.674, 6.743], [13.351, 1.5, 11.409], [0.713, 3.077, 8.685], [2.539, 8.978, 1.426], [14.274, 1.002, 5.606], [6.043, 2.11, 7.499], [10.936, 4.684, 4.293], [13.306, 6.319, 6.899], [7.573, 8.724, 7.942], [11.984, 4.976, 13.231], [4.686, 4.114, 12.481], [13.177, 12.559, 4.21], [7.577, 11.631, 3.635], [3.166, 6.425, 6.951], [11.805, 9.693, 6.742], [7.328, 8.061, 1.853], [2.761, 11.952, 7.558], [11.834, 5.446, 1.083], [7.1, 4.889, 4.741], [10.549, 12.877, 6.926], [0.127, 13.323, 9.477], [6.569, 1.305, 10.525], [11.033, 13.071, 10.472], [6.802, 0.632, 12.797], [5.42, 9.115, 11.467], [8.301, 1.771, 3.753], [1.552, 14.023, 5.453], [8.201, 9.327, 5.763], [2.201, 9.667, 13.809], [1.718, 7.874, 10.206], [12.88, 12.969, 1.89], [14.025, 0.358, 1.288], [7.507, 11.64, 12.663], [9.122, 0.807, 12.986], [10.892, 12.047, 4.757], [0.901, 10.224, 2.682], [3.63, 11.65, 13.925], [8.739, 14.349, 6.823], [2.655, 4.055, 1.876], [12.487, 2.065, 1.762], [0.952, 3.602, 13.613], [9.694, 4.56, 13.297]], "Si": [[5.936, 4.724, 2.79], [5.794, 11.353, 11.19], [6.903, 9.504, 13.166], [4.768, 2.699, 10.679], [12.529, 11.388, 10.891], [12.059, 10.307, 13.495], [13.12, 2.753, 9.495], [3.972, 2.199, 1.67], [2.944, 2.706, 12.917], [3.1, 8.648, 6.366], [12.713, 14.472, 9.871]]}}, "structure_relaxed_by_dft": {"cubic_cell_side_angstrom": 14.581, "positions_angstrom": {"Se": [[0.109, 6.557, 11.409], [7.082, 5.974, 9.9], [10.541, 8.501, 5.167], [1.12, 5.973, 13.463], [9.354, 5.491, 3.538], [4.18, 11.045, 4.028], [9.247, 0.055, 2.653], [9.219, 1.299, 6.06], [10.957, 10.846, 2.043], [8.551, 7.606, 12.945], [0.816, 9.796, 6.029], [6.167, 9.521, 0.467], [11.652, 4.687, 10.517], [11.055, 5.141, 6.979], [12.377, 8.02, 8.342], [3.182, 1.011, 0.033], [8.611, 10.804, 8.5], [4.601, 3.484, 8.685], [14.244, 3.106, 3.336], [6.117, 2.784, 1.52], [4.172, 12.469, 11.608], [3.888, 13.704, 8.625], [11.658, 8.574, 1.874], [4.2, 0.918, 3.565], [10.193, 11.017, 14.395], [6.712, 5.892, 0.843], [6.556, 11.953, 8.816], [14.519, 3.395, 6.592], [9.412, 2.618, 0.485], [3.603, 9.863, 8.163], [2.197, 14.245, 3.669], [8.806, 7.432, 10.605], [11.343, 9.523, 11.336], [11.684, 1.527, 8.436], [13.262, 8.846, 0.144], [13.654, 11.803, 12.685], [6.094, 11.817, 5.083], [2.72, 1.397, 11.121], [7.752, 12.969, 1.978], [9.603, 3.478, 10.758], [8.388, 4.237, 8.946], [0.006, 9.245, 3.86], [14.295, 5.434, 2.423], [3.273, 6.659, 9.143], [4.134, 8.692, 4.447], [4.016, 5.078, 3.697], [13.78, 11.247, 8.95], [5.031, 0.232, 6.76], [13.235, 1.418, 11.568], [0.373, 3.361, 8.931], [2.617, 9.093, 1.234], [14.031, 1.158, 6.05], [6.212, 1.959, 7.726], [10.709, 4.149, 4.924], [13.113, 6.402, 6.887], [7.965, 8.651, 7.787], [12.096, 5.002, 13.898], [4.596, 4.033, 12.499], [13.632, 13.336, 3.271], [7.903, 11.315, 3.643], [2.588, 6.51, 6.887], [11.489, 9.748, 6.853], [7.61, 7.973, 1.526], [2.677, 12.061, 7.564], [12.179, 5.664, 1.667], [7.249, 5.111, 4.576], [11.541, 13.19, 6.554], [14.478, 13.479, 9.412], [6.593, 1.183, 10.759], [10.888, 13.08, 10.424], [6.864, 0.586, 13.067], [5.484, 9.006, 11.272], [7.986, 1.473, 4.059], [1.411, 14.489, 5.868], [8.146, 8.687, 5.494], [2.394, 9.769, 13.651], [1.658, 7.91, 10.3], [12.292, 13.5, 1.286], [12.995, 1.066, 0.646], [7.794, 11.427, 12.294], [9.142, 0.967, 13.396], [12.481, 11.963, 4.741], [1.113, 10.638, 2.386], [3.993, 11.619, 13.778], [9.228, 13.59, 6.588], [2.729, 4.245, 1.89], [12.251, 2.377, 2.479], [0.897, 3.642, 13.682], [9.8, 4.722, 14.084]], "Si": [[6.041, 4.768, 2.696], [6.007, 11.212, 10.913], [7.042, 9.357, 12.921], [4.701, 2.519, 10.769], [12.453, 11.428, 10.788], [12.104, 10.265, 13.386], [12.892, 2.877, 9.817], [3.899, 2.274, 1.78], [2.871, 2.638, 13.02], [2.826, 8.741, 6.313], [12.513, 14.577, 9.925]]}}, "run_times": ["melt and quench on a learned NEP in LAMMPS, and an anneal on PET-MAD-S 1.6, 6 runs (100 atoms): 1,051 to 1,224 s each on 4 vCPUs (AMD EPYC).", "r²SCAN+rVV10 relaxation in VASP, 6 runs (100 atoms): 1,318 to 1,938 s each on 16 vCPUs (AMD EPYC).", "r²SCAN response to a field in VASP, 4 runs (100 atoms): 1,537 to 2,838 s each on 16 vCPUs (AMD EPYC).", "r²SCAN+rVV10 force constants in VASP, 4 runs (100 atoms): 404 to 847 s each on 16 vCPUs (AMD EPYC, Intel Xeon).", "r²SCAN+rVV10 elastic constants in VASP, 6 runs (100 atoms): 848 to 1,356 s each on 16 vCPUs (AMD EPYC, Intel Xeon).", "HSE06 levels in VASP, 4 runs (100 atoms): 176 to 279 s each on 16 vCPUs (AMD EPYC).", "r²SCAN optical spectrum in VASP, 4 runs (100 atoms): 420 to 645 s each on 16 vCPUs (AMD EPYC, Intel Xeon)."]}